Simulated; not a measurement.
{"subject": "Diffusion of one Ru adatom at an A step (with a square microfacet), with W in every third site of its edge, of Ru(0001)", "series": ["Ru adatoms at an A step (with a square microfacet) of Ru(0001), with a solute in its edge, in which the solute changes"], "substrate": "The cell has Ru₁₀₇W and one adatom, in 8.07 × 19.12 Å at 90°, and is 24.5 Å high. It was cut from the hcp crystal (a = 2.691 Å in PBEsol, and r²SCAN+rVV10's c/a of 1.577), with close-packed rows along x, and its lowest 54 atoms are held. The slab is the vicinal (1 0 -1 8) face, whose straight steps have no kinks and lie only four or five rows apart. The added element's arrangement is a chosen model, and wasn't compared with others, such as mixed, clustered or misfitted ones. The clean slab was relaxed in each semilocal method, also from one random shake, which found nothing lower by over 0.02 eV. No other reconstruction was tried, whatever the real face does.", "method": {"PBEsol": "Plane-wave PAW in the DFT code, with a cutoff of 420 eV (the middle of a smooth one), 4 × 2 k-points shifted off Γ, Gaussian smearing of 0.15 eV extrapolated to zero, and a dipole correction. Spin is collinear, with a free moment. Each site and saddle is converged to 0.03 eV/Å on DFT's own forces, and each saddle's DFT curvature along its path is negative or nearly zero, unless a doubt says otherwise. Forces had an SCF tolerance of 1e-6 eV an atom, which is looser than the default. Each energy had the default, and the program's search for lower electronic states. In a magnetic slab that search keeps the order of the slab's moments.", "r²SCAN+rVV10": "Converged in the same way at its own lattice constant (+0.2%), with a cutoff of 450 eV. Its points began at PBEsol's, and it had no search of its own for other sites or paths.", "RPBE": "Converged in the same way at its own lattice constant (+1.6%), with a cutoff of 420 eV. Its points began at PBEsol's, and it had no search of its own for other sites or paths.", "search": "The learned potential PET-MAD-S v1.6.0 and then PET-OMAD-S v1.0.0, corrected to this case's 51 PBEsol points, proposed the structures. From 29 unlike places it found 14 sites and traced 14 paths between sites, and 4 exchanges with one surface atom, of which DFT followed the lowest if it came within about 0.6 eV of the hops. Every energy here is DFT's, but which sites a saddle joins, and the stability of each point in other directions, rest on that corrected potential.", "left_out": "The energies have no zero-point or thermal part, and no spin–orbit coupling. The cell is neutral, and the surface has no defects but those named."}, "known_errors": ["Against 5 measured barriers along steps, r²SCAN+rVV10's median error is 35% (0.27 eV), and against 10 measured Ehrlich–Schwoebel barriers it is 0.15 eV (120% of their mean size), with 0.68 eV the worst. PBEsol's are 39% and 136%, and RPBE's 30% and 98%. Always guessing the median measured value would err by 18% and 0.05 eV (44%), so both miss our marks. It was noticed afterwards that one measured descent probably counts from a trap at the step's brink. Counted so, r²SCAN+rVV10's median error falls to 0.10 eV (85%), which still misses. Real steps have kinks, at which descent can be easier. On flat faces, mostly of metals, r²SCAN+rVV10's barriers have a median error of 26% against 87 measurements, which misses our mark of 20%.", "Against 26 measured adsorption energies of metal atoms, nearly all on metals, r²SCAN+rVV10's median error is 26% (0.53 eV; always guessing the measured median gives 15%), and it binds too strongly in 21. That misses our mark of 10%.", "A harder search from other starts, begun on another potential, was made for 7 random cases of this sort (1 slower one had not ended, and may do worse). It changed none of 27 barriers by over 0.03 eV, and 1 more had a value in only one of the searches. Rearranged structures are only met by chance, and it met one over 0.1 eV below the usual search's lowest in none of those cases.", "In 4 random cases at steps, one more layer with a finer k-mesh and more vacuum changed barriers by a mean of 0.02 eV (4% of their mean size) and at most 0.05 eV, and adsorption energies by a mean of 0.01 eV (1% or less of their mean size) and at most 0.01 eV. It changed one case's Ehrlich–Schwoebel barriers by more, from +0.09 to -0.06 eV by a hop, and from -0.07 to -0.16 by exchange. Wider terraces weren't tried. "], "meanings": "An adsorption energy is from the clean slab and the free atom, and is negative where the atom binds. The terrace's hop runs along the step, between the first and second rows behind the edge's own. A barrier for descending counts from the lowest site at the brink, or from the terrace's if the brink has none. An Ehrlich–Schwoebel barrier is the descent's saddle less that of the terrace's hop. In an exchange the adatom takes the place of an atom of the edge, and pushes it out to the step's foot. Exchange on the terrace and along the foot isn't covered, though on some (100) faces it is the terrace's easier move.", "doubts": ["Some of these results are doubtful; see the notes after them."], "energies_eV": {"barrier for hopping along the step's foot": {"PBEsol": 1.365, "r²SCAN+rVV10": 1.14, "RPBE": 1.242}, "barrier for descending by a hop": {"PBEsol": 1.047, "r²SCAN+rVV10": 0.94, "RPBE": 0.847}, "Ehrlich–Schwoebel barrier, by a hop": {"r²SCAN+rVV10": 0.225}, "barrier for descending by exchange": {"PBEsol": 0.675, "r²SCAN+rVV10": 0.572, "RPBE": 0.67}, "Ehrlich–Schwoebel barrier, by exchange": {"r²SCAN+rVV10": -0.143}, "energy at the step's foot, from the terrace": {"PBEsol": -1.343, "r²SCAN+rVV10": -1.301, "RPBE": -1.148}, "adsorption energy at the step's foot": {"PBEsol": -7.557, "r²SCAN+rVV10": -6.511, "RPBE": -5.91}}, "agreement_between_methods": ["The barrier for hopping along the step's foot spans 0.225 eV among these 3 methods, or 18% of their mean size.", "They disagree on the sign of the Ehrlich–Schwoebel barrier, by a hop.", "The adsorption energy at the step's foot spans 1.647 eV among these 3 methods, or 25% of their mean size.", "Of descent by a hop and descent by exchange, descent by exchange is lower in PBEsol, r²SCAN+rVV10 and RPBE."], "rates_per_second": {"about": "At 25, 100, 250 and 400 °C, for crossing one copy of that saddle from the site that its barrier counts from, by transition-state theory with no tunnelling or recrossing. Every method takes PBEsol's prefactors, which treat the adatom alone, on a held slab, as a quantum harmonic oscillator. The prefactors haven't been checked against measurements, and an error of 0.1 eV in a barrier changes a rate 49-fold at 25 °C and 5.6-fold at 400 °C.", "hopping on the terrace": {"prefactor": "3.4e12, 3.4e12, 3.4e12, 3.4e12 (from vibrations of 3.5, 3.6 and 6.7 THz at the site, and 3.9 and 6.4 THz across the saddle)", "PBEsol": "2.3e0, 6.4e2, 3.9e5, 1.4e7", "r²SCAN+rVV10": "7.0e3, 3.9e5, 3.8e7, 4.8e8", "RPBE": "4.0e1, 6.2e3, 2.0e6, 4.9e7", "fastest_over_slowest": "3.0e3, 6.1e2, 96, 35"}, "hopping along the step's foot": {"prefactor": "5.8e12, 5.8e12, 5.7e12, 5.7e12 (from vibrations of 3.6, 3.8 and 6.2 THz at the site, and 2.6 and 5.7 THz across the saddle)", "PBEsol": "4.9e-11, 2.1e-6, 4.0e-1, 3.4e2", "r²SCAN+rVV10": "3.1e-7, 2.3e-3, 6.0e1, 1.7e4", "RPBE": "5.9e-9, 9.7e-5, 6.2e0, 2.9e3", "fastest_over_slowest": "6.4e3, 1.1e3, 1.5e2, 48"}, "descending by a hop": {"prefactor": "3.6e12, 3.5e12, 3.5e12, 3.5e12 (from vibrations of 3.3, 3.7 and 6.9 THz at the site, and 3.6 and 6.7 THz across the saddle)", "PBEsol": "7.1e-6, 2.6e-2, 2.9e2, 5.1e4", "r²SCAN+rVV10": "4.6e-4, 7.1e-1, 3.1e3, 3.2e5", "RPBE": "1.7e-2, 1.3e1, 2.4e4, 1.6e6", "fastest_over_slowest": "2.4e3, 5.0e2, 84, 31"}, "descending by exchange": {"prefactor": "3.4e12, 3.4e12, 3.4e12, 3.4e12 (assumed to be that for hopping on the terrace, so these rates may be tenfold off or more)", "PBEsol": "1.3e1, 2.6e3, 1.1e6, 3.0e7", "r²SCAN+rVV10": "7.4e2, 6.4e4, 1.0e7, 1.8e8", "RPBE": "1.6e1, 3.0e3, 1.2e6, 3.3e7", "fastest_over_slowest": "55, 25, 9.8, 5.9"}}, "sites_and_saddles_in_PBEsol": {"terrace site": {"nearest_neighbours_A": "1 Ru at 2.35, 1 Ru at 2.36, 1 Ru at 2.38", "distance_beyond_the_edge's_row_A": -2.97, "height_over_the_edge's_row_A": 1.71, "most_displaced_atom_of_the_slab": "Ru, by 0.17 Å", "adatom's_Bader_charge_e": -0.06, "adatom's_Hirshfeld_moment_muB": 0.0, "change_in_the_work_function_eV": -0.27, "atoms_around_the_adatom_A": "Ru 0.00 0.00 0.00; Ru -1.43 1.19 -1.43; Ru 0.04 -1.29 -1.98; Ru 1.49 1.17 -1.44; Ru 0.03 3.35 -1.00; Ru -2.67 -1.18 -2.01; Ru 2.75 -1.18 -2.00; Ru 0.04 0.80 -3.69"}, "saddle on the terrace": {"nearest_neighbours_A": "1 Ru at 2.29, 1 Ru at 2.33, 1 Ru at 2.65", "distance_beyond_the_edge's_row_A": -3.53, "height_over_the_edge's_row_A": 1.78, "most_displaced_atom_of_the_slab": "Ru, by 0.21 Å", "adatom's_Bader_charge_e": -0.06, "adatom's_Hirshfeld_moment_muB": 0.0, "change_in_the_work_function_eV": -0.25, "adatom's_rough_share_of_the_motion_along_the_path": 0.87, "atoms_around_the_adatom_A": "Ru 0.00 0.00 0.00; Ru -0.99 -0.76 -1.92; Ru 0.54 1.81 -1.37; Ru 1.78 -0.65 -1.86; Ru -2.28 1.69 -1.41; Ru 0.40 -2.90 -2.46; Ru 3.15 1.66 -1.44; Ru -0.92 1.37 -3.62; Ru -0.92 3.90 -0.96; Ru -3.65 -0.61 -1.97"}, "site at the brink": {"energy_over_the_terrace_site_eV": -0.189, "nearest_neighbours_A": "1 Ru at 2.36, 1 W at 2.36, 1 Ru at 2.42", "distance_beyond_the_edge's_row_A": -0.58, "height_over_the_edge's_row_A": 1.68, "most_displaced_atom_of_the_slab": "Ru, by 0.19 Å", "adatom's_Bader_charge_e": -0.26, "adatom's_Hirshfeld_moment_muB": 0.0, "change_in_the_work_function_eV": -0.19, "atoms_around_the_adatom_A": "Ru 0.00 0.00 0.00; Ru -1.46 1.08 -1.50; W 1.45 1.10 -1.51; Ru 0.00 -1.37 -2.00; Ru 2.68 -1.22 -2.00; Ru -2.70 -1.23 -2.01; Ru 0.00 0.73 -3.63"}, "saddle of the descent by a hop": {"energy_over_the_terrace_site_eV": 0.858, "nearest_neighbours_A": "1 W at 2.28, 1 Ru at 2.31", "distance_beyond_the_edge's_row_A": 0.95, "height_over_the_edge's_row_A": 1.57, "most_displaced_atom_of_the_slab": "W, by 0.11 Å", "adatom's_Bader_charge_e": -0.2, "adatom's_Hirshfeld_moment_muB": 0.08, "cell's_moment_muB": 0.08, "change_in_the_work_function_eV": -0.2, "adatom's_rough_share_of_the_motion_along_the_path": 0.94, "atoms_around_the_adatom_A": "Ru 0.00 0.00 0.00; W 1.39 -0.51 -1.74; Ru -1.43 -0.55 -1.73; Ru -0.02 -2.74 -2.21; Ru 1.32 1.56 -3.33; Ru -1.38 1.53 -3.35; Ru -0.03 -0.77 -3.89"}, "saddle of the descent by exchange": {"energy_over_the_terrace_site_eV": 0.486, "nearest_neighbours_A": "1 Ru at 2.29, 1 Ru at 2.40, 1 W at 2.49", "distance_beyond_the_edge's_row_A": -0.4, "height_over_the_edge's_row_A": 1.04, "most_displaced_atom_of_the_slab": "Ru, by 1.45 Å, with its neighbours 1 Ru at 2.29, 1 Ru at 2.36, 1 Ru at 2.41 Å", "adatom's_Bader_charge_e": -0.21, "adatom's_Hirshfeld_moment_muB": 0.34, "cell's_moment_muB": 0.43, "change_in_the_work_function_eV": -0.07, "adatom's_rough_share_of_the_motion_along_the_path": 0.54, "atoms_around_the_adatom_A": "Ru 0.00 0.00 0.00; Ru 1.23 1.82 -0.65; Ru -0.88 -1.71 -1.44; W -2.15 0.79 -0.97; Ru 1.83 -1.57 -1.40; Ru -0.83 0.40 -3.05; Ru 3.27 0.56 -0.88; Ru 1.81 0.46 -2.97; Ru 0.44 2.78 -2.65; Ru 0.47 -1.85 -3.60; Ru -3.55 -1.59 -1.43"}, "site at the step's foot": {"energy_over_the_terrace_site_eV": -1.343, "nearest_neighbours_A": "1 W at 2.49, 1 Ru at 2.49, 2 Ru at 2.52, 1 Ru at 2.73", "distance_beyond_the_edge's_row_A": 2.22, "height_over_the_edge's_row_A": 0.01, "most_displaced_atom_of_the_slab": "Ru, by 0.08 Å", "adatom's_Bader_charge_e": -0.16, "adatom's_Hirshfeld_moment_muB": 0.0, "change_in_the_work_function_eV": -0.06, "atoms_around_the_adatom_A": "Ru 0.00 0.00 0.00; W 1.36 -2.02 -0.52; Ru -1.36 -0.07 -2.09; Ru 1.38 -0.05 -2.10; Ru -1.33 -2.08 -0.50; Ru 0.01 2.19 -1.64; Ru 0.02 -2.36 -2.64; Ru -2.69 2.20 -1.67; Ru 2.71 2.20 -1.67"}, "saddle along the step's foot": {"energy_over_the_terrace_site_eV": 0.022, "nearest_neighbours_A": "1 Ru at 2.33, 1 Ru at 2.44, 1 Ru at 2.78", "distance_beyond_the_edge's_row_A": 2.57, "height_over_the_edge's_row_A": -0.01, "most_displaced_atom_of_the_slab": "Ru, by 0.14 Å", "adatom's_Bader_charge_e": -0.01, "adatom's_Hirshfeld_moment_muB": 0.79, "cell's_moment_muB": 0.82, "change_in_the_work_function_eV": -0.07, "adatom's_rough_share_of_the_motion_along_the_path": 0.95, "atoms_around_the_adatom_A": "Ru 0.00 0.00 0.00; Ru 0.05 -0.40 -2.29; Ru 0.06 -2.37 -0.58; Ru -1.27 1.81 -1.68; Ru 1.37 1.81 -1.68; Ru -2.64 -0.39 -2.17; Ru 2.74 -0.37 -2.13; Ru -2.65 -2.49 -0.54; W 2.74 -2.40 -0.61; Ru -1.30 -2.69 -2.70; Ru 1.41 -2.70 -2.71"}}, "clean_surface": {"work_function_eV": {"PBEsol": 4.81, "r²SCAN+rVV10": 4.78, "RPBE": 4.51}, "largest_Hirshfeld_moment_of_an_atom_muB": {"PBEsol": 0.0, "r²SCAN+rVV10": 1.01, "RPBE": 0.0}}, "free_atom": {"moment_muB": {"PBEsol": 4.0, "r²SCAN+rVV10": 4.0, "RPBE": 4.0}}, "notes_on_the_results": {"doubts": ["The clean slab is magnetic in r²SCAN+rVV10 (up to 1.01 μB on an atom), but not in PBEsol and RPBE. That magnetism may be an error of the functional, which its values then carry."]}, "run_times": ["r²SCAN+rVV10 relaxation of a bulk metal in the DFT code (2 atoms): 12 s on 8 vCPUs (AMD EPYC).", "r²SCAN+rVV10 relaxation of a clean slab (108 atoms): 347 s on one H100.", "PBEsol relaxation of a bulk metal in the DFT code (2 atoms): 8 s on 8 vCPUs (AMD EPYC).", "PBEsol relaxation of a clean slab, 2 runs (108 atoms): 22 to 33 s each on one H100.", "search for sites and paths on the learned potential PET-MAD-S v1.6.0 (109 atoms): 597 s on 8 vCPUs (AMD EPYC).", "PBEsol single points that steer the search in the DFT code, 12 runs (109 atoms): 13 to 29 s each on one H100.", "search for sites and paths on the learned potential PET-OMAD-S v1.0.0, corrected to the DFT points so far, 4 runs (109 atoms): 258 to 594 s each on 8 vCPUs (AMD EPYC).", "search for sites and paths on the learned potential PET-OMAD-S v1.0.0, corrected to the DFT points so far (109 atoms): 309 s on 16 vCPUs (AMD EPYC).", "PBEsol points that settle a minimum, and its search for lower states, in the DFT code, 3 runs (109 atoms): 43 to 80 s each on one H100.", "PBEsol points that settle a saddle, and its search for lower states, in the DFT code, 6 runs (109 atoms): 60 to 79 s each on one H100.", "PBEsol single point of a clean slab, with the search for lower states, in the DFT code (108 atoms): 28 s on one H100.", "PBEsol states of a free atom in the DFT code (1 atoms): 14 s on 8 vCPUs (AMD EPYC).", "PBEsol single points for the adatom's vibrations in the DFT code, 6 runs (109 atoms): 24 to 56 s each on one H100.", "r²SCAN+rVV10 single point of a clean slab, with the search for lower states, in the DFT code (108 atoms): 206 s on one H100.", "r²SCAN+rVV10 states of a free atom in the DFT code (1 atoms): 40 s on 8 vCPUs (AMD EPYC).", "r²SCAN+rVV10 points that settle a minimum, and its search for lower states, in the DFT code, 3 runs (109 atoms): 258 to 267 s each on one H100.", "r²SCAN+rVV10 points that settle a saddle, and its search for lower states, in the DFT code, 6 runs (109 atoms): 214 to 528 s each on one H100.", "RPBE relaxation of a bulk metal in the DFT code (2 atoms): 8 s on 8 vCPUs (AMD EPYC).", "RPBE relaxation of a clean slab, 2 runs (108 atoms): 23 to 44 s each on one H100.", "RPBE single point of a clean slab, with the search for lower states, in the DFT code (108 atoms): 35 s on one H100.", "RPBE states of a free atom in the DFT code (1 atoms): 16 s on 8 vCPUs (AMD EPYC).", "RPBE points that settle a minimum, and its search for lower states, in the DFT code, 3 runs (109 atoms): 42 to 50 s each on one H100.", "RPBE points that settle a saddle, and its search for lower states, in the DFT code, 6 runs (109 atoms): 54 to 80 s each on one H100."]}